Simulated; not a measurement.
{"film": "MoSi2", "face": "tetragonal MoSi₂(110)", "precursor": "MoH2Cp2", "co_reactants": ["SiCl4", "H2"], "abbreviations": {"CpH": "cyclopentadiene, C5H6", "Cp": "cyclopentadienyl, C5H5"}, "about": "A calculated cycle of thermal atomic layer deposition (ALD), in growth on one face of the film itself, so it says nothing of nucleation on another material. Its values are calculated, and use a measurement only where they say so. The precursor and the process may never have been tried, and volatility wasn't calculated. * marks an adsorbed species, (g) a gas and (s) a solid. Formulas show which atoms are joined, and no multiple bonds.", "caveat": "In rev-vdW-DF2's tests of this slab with Cl, CO and an adatom, a finer k-mesh than the energies' moved an energy of adsorption by up to 0.005 eV (0.2%), a wider cell (where the site was the same) by 0.007 eV (0.3%), and more held layers by 0.04 eV (2.1%), where the percentages are of those energies' mean size. The film is taken to be this form of the crystal, though it may grow in another, or be amorphous.", "series": ["Thermal ALD on tetragonal MoSi₂(110) with SiCl4 and then H2, in which the metal's precursor changes", "Thermal ALD on tetragonal MoSi₂(110) from MoH2Cp2, in which the co-reactant changes", "Thermal ALD from MoH2Cp2 and SiCl4 and then H2, in which the film or its face changes"], "conditions": "MoH2Cp2 at 10 Pa for 2 s, then SiCl4 at 100 Pa for 10 s, then H2 at 100 Pa for 10 s, each followed by 5 s in vacuum.", "method": {"slab": "The slab was cut from the crystal at rev-vdW-DF2's lattice (a = 3.215, c = 7.867 Å), and is 6.8 Å thick, with its lowest 50% of atoms held and Mo and Si outermost. In rev-vdW-DF2 its surface energy is 8% above that of the lowest face that was tried, (112), at chemical potentials midway between those of the film's equilibria with its two neighbouring solids.", "dft": "Plane-wave PAW DFT in our DFT code. Each adsorbed fragment and each step was calculated alone on a slab about 11 to 14 Å wide. Learned potentials proposed poses and paths, and rev-vdW-DF2 gave the structures and the adsorbates' harmonic vibrations. r²SCAN+rVV10, optB88-vdW and RPBE are single points on those. optB88-vdW is close kin to rev-vdW-DF2, so their agreement shows little. RPBE has no dispersion, and can leave a molecule unbound on those structures, which acts as a false barrier to its landing, so its kinetics means little for bulky precursors.", "network": "The steps were listed by rule: the loss of each ligand, the scissions of small fragments, chosen transfers of H and of ligands, and the ways to volatile products. A step outside that list may be faster. A metal complex or silane that any of our cycles doses is taken only in the pose in which it lands, even where a step makes it on the face. Some have a form that is lower by 0.2 to about 2 eV, so such a step can be far too slow. A larger ligand breaks down only by the one or two routes that a rough search with the learned potential PET-MAD found easiest, and takes H in one order. That choice matters: for one Ru precursor, adding other cycles' carbon fragments cut the growth 7 to 600 times, and the precursor's own deposition thousands of times.", "rates": "Harmonic transition-state theory, on the adsorbates' own modes less a saddle's lowest, with those under 50 cm⁻¹ raised to that, and ideal gases with their full entropy. There's no tunnelling, and equivalent paths count once. Diffusion and a molecule's landing in its adsorbed state are assumed to have no barrier. An atom joins or leaves a solid, with no barrier, as a bare adatom. On a flat face a lone one usually lies well above the solid, so the last ligand may leave more easily at a real step or island. A metal atom can also do so with one of the face's O, as at a kink, and in a further run with one halogen. Either can give etching, which may or may not be real. Where DFT's layers of a compound film's own elements, or of Al or Zn, gather into islands, atoms also pass straight between those and the solids, which can speed etching as well as growth, though a step's values are a lone adatom's. Other atoms first have to leave theirs.", "simulation": "Our own mean-field rate equations, with 15 sites a nm² and nothing fitted to measurements, ran from the clean face for up to 100 cycles. Residues can go on building up for thousands, so even a growth that isn't marked as still changing may later fall, or stop. By-products never return, one with a metal, Si or B but no C or H leaves no faster than its vapour pressure in that functional allows (where it isn't also a reactant, and the calculated solids and 100 Pa of O2 can make it up; RPBE's is often many powers of ten above the others', and can give false etching), and the face keeps its structure. In a cycle, residues stay on top and block the face, and a solid that their chemical potentials favour is only noted. The precursor was also run by itself, on the steps that all its cycles on this face share, and once more with its metal's carbides, nitrides, oxides and phosphides free to grow and one atomic layer of the film within reach. Any carbon of its own can also become graphite, with no barrier, in a third such run, and in no other. In those three its own O, and its N except on a nitride, are crowded as its other fragments are. No other solid has a surface of its own, so the model can miss the growth of an oxide that ends a real window. The cycles ended sooner only where they repeated exactly, or were very slow to integrate. Any others are marked as still changing if their deposit varied by over 5% plus 0.005 atoms a nm² in the last 30, unless they swing. A swing's mean can depend on the time steps. The metal and each calculated compound of the film's two elements can grow, with no barrier to nucleation or to mixing, though a bare metal atom reaches a compound only through its pure solid, and one atomic layer of the earlier film can react in each cycle, or in the whole of a reactant's run by itself. Many windows rest on that depth. Si or B that nothing takes up stays adsorbed, so its dose limits itself by assumption. Bare foreign adatoms that are under 1e-20 a site name no solid, unless the face also holds islands of them, or bare carbon chains.", "crowding": "A fragment's binding weakens as in DFT's layers of it, or of one with the same two or more atoms other than H, and steeply beyond the densest, which a small cell can make too sharp for a large ligand. Any other, and NH3, is raised by the layer's spreading pressure times its van der Waals footprint, and if it's volatile by at most its binding. Any attraction in DFT's layers is left out, unless single atoms gather into islands. A gas with a calculated vapour pressure counts as volatile above 1e-4 Pa, a sharp switch that can itself start or stop the growth. Only this cycle's own layers lend their curves, so another cycle on this face may crowd the same fragment differently. A molecule that may lie on top of the layer takes almost no room, so one that evaporates slowly can pile up past a layer. A metal complex's saddle is raised as its reactants are, and any other by the mean of its two sides. There are no hydrogen bonds between unlike species, so NH3 and H2O are hindered too much. In 5678 of our rev-vdW-DF2 calculations of a fragment or a saddle in a layer of another, made after this rule was chosen, the mean rise was 0.52 eV, and 0.80 eV by this rule, whose mean error was 0.50 eV (77% of the rises' mean size). 40% of those layers were of O, CO, Cl or F, and 75% on pure metals. A full layer can jam, since a step's products need their whole size in it, which can give a false lack of growth. Growth can be very sensitive to those sizes: making one residue 7% smaller cut one cycle's a hundredfold, and giving fragments that differ only in H their own sizes, in place of one, moved some onsets by over 200 K, in several functionals alike. The model also assumes that H crowds only H, that bare metal atoms crowd only each other, that a co-reactant's own O, N, halogen, Si, B, Al or Zn species crowd only each other (but for O beside a halide or oxide precursor), and that all the rest crowd each other. In DFT's layers those groups do crowd each other. The assumption stands in for a real layer's defects and for reactions on top of it, so the groups' amounts can add up to more than a real face holds. One further run has a single group. Where a layer was calculated in two cells, and its lone fragment binds more strongly in the wider one than in the narrower, that gain is left out, as is any smaller repulsion."}, "checks_against_measurements": ["This model missed our pass mark against published processes (70% of each outcome right, and temperatures within 50 K, better than guessing their median and 75% in order). So did an earlier version, whose cases guided its changes. It ran at its own doses, on flat faces, and is fitted to no case, but wasn't built blind to any. Growth counted, self-limited or not, at any temperature that the paper tried, unless one foreign solid stayed favoured. The figures are rev-vdW-DF2's. Its new cases are too few for a pass. Of 6 processes that grew the metal, it grew it in 3, but all of those are just old cases with one more dose. In 6 that grew an oxide or a nitride, it grew no metal, but nothing else either. For 7 precursors, its temperatures of decomposition were a mean 219 K from the published ones (42% of the absolute temperature; +162 K with its sign), or 120 K (23%; +40 K) if their carbon can become graphite, against 85 K for guessing their median. Many of the published ones are only upper bounds, and one is disputed. On the old cases, which are no test of the changes, it grew the metal in 19 of the 24 that did (RPBE in 4, and rev-vdW-DF2 in 2 if every adsorbate crowds every other), and wrongly in 3 of the 11 that didn't. It was off by 78 K (16%; +58 K) in 18 lowest reported temperatures of growth, against 47 K for guessing, and by 267 K (50%; +255 K) in 8 of decomposition, or 126 K (24%; +37 K) with graphite, against 86 K. Temperatures outside 50 to 650 °C count as those ends, and without graphite 9 of the 15 precursors didn't decompose below 650 °C. Most of the processes that grew the metal burn the ligands of Ru, Rh or Ir, and none confirms the model's growth from a chloride, or of a silicide or an aluminide.", "The model also missed our pass mark on published processes for Co, Cu, Ni, Pt, W and four nitrides, with no silicide or aluminide among them. They were listed beforehand, but the model was then changed after runs on closely related cycles, and a few weren't calculated. In rev-vdW-DF2 it grew the metal in 13 of 15 that did (7 if every adsorbate crowds every other, and 4 in RPBE), though two of those were only a Cu precursor's own decomposition. The count stayed at 13 until more of nitrogen's steps were added, which made it 14, but that came after these results had been seen, so the gain is no test. It grew the metal in just 2 of 12 more that had been set aside as poorer tests. It grew a conducting nitride in 2 of 10 that did, and only from 450 °C. Of 28 that gave an oxide, another nitride or nothing, it wrongly grew the conductor in 11 (4 with that crowding), and nothing in 14. With O₂ or O₃ as the only co-reactant, all 12 processes of Co, Cu, Ni and W really gave oxides, but it gave the metal in 7. It was off by a mean 122 K (23% of the absolute temperature; +89 K with its sign) in 11 lowest reported temperatures of growth, most of all on the nitrides, against 79 K for guessing their median. In 11 temperatures of decomposition, many only bounds and none on Cu or Ni, it was off by 264 K (51%; +264 K), or 135 K (26%; +84 K) with graphite, against 66 K. Those figures count as 650 °C the 2 that didn't grow below that, and the 7 that didn't decompose (1 with graphite).", "Against the tabulated enthalpies of 26 whole reactions of 12 precursors (halides, carbonyls and RuO₄), for each molecule of precursor, the mean absolute error was 1.57 eV (47% of the mean size) in rev-vdW-DF2, 1.59 (47%) in r²SCAN+rVV10, 1.94 (57%) in optB88-vdW and 1.76 (52%) in RPBE. Every one was too far uphill in every method, so the methods' spread doesn't show this error. VASP repeated three of them in all but RPBE, and was a further 0.05 to 0.36 eV uphill (2% to 13% of the error). In rev-vdW-DF2, 93 differences between them of over 0.3 eV (5.1 on average) were 15% off, and 95% had the right sign. So rev-vdW-DF2 missed our pass mark (0.5 eV and 15%). For 3 that burn two precursors' ligands, the mean absolute error was 5.53 eV (8.9% of the mean size) in rev-vdW-DF2, 4.46 (7.1%) in r²SCAN+rVV10, 5.67 (9.1%) in optB88-vdW and 4.88 (7.8%) in RPBE. So rev-vdW-DF2 missed our pass mark (the same).", "Against 15 barriers of small molecules on Ru, Rh, Ir and NiAl, derived from measurements (three are those of functionals that match molecular beams, one of them RPBE), the mean absolute error was 0.41 eV (46% of the mean size) in rev-vdW-DF2, 0.50 (55%) in r²SCAN+rVV10, 0.35 (39%) in optB88-vdW and 0.16 (18%) in RPBE. On average rev-vdW-DF2 put the 7 from the gas 0.56 eV (77%) too low, the 5 splittings on the surface 0.29 eV (31%) too low and the 3 recombinations 0.28 eV (22%) too high. In rev-vdW-DF2, 29 differences between them of over 0.2 eV (0.87 on average) were 58% off, and 86% had the right sign. So rev-vdW-DF2 missed our pass mark (0.2 eV and 25%, with differences under 50% off and 85% right in sign). RPBE met it. Trends between faces are barely tested. No measured case had a halogen, a precursor or a large ligand, or was on Mo or a silicide.", "Against 9 binding energies of H, O and small molecules on Ru, Rh and Ir, derived from measurements, the mean absolute error was 0.33 eV (29% of the mean size) in rev-vdW-DF2, 0.49 (43%) in r²SCAN+rVV10, 0.33 (29%) in optB88-vdW and 0.29 (25%) in RPBE. In rev-vdW-DF2, all of them were too strong. RPBE's error is mostly that of NH₃ and two alkanes, which it binds too weakly or not at all. In rev-vdW-DF2, 7 differences between them of over 0.2 eV (0.61 on average) were 25% off, and 100% had the right sign. So rev-vdW-DF2 missed our pass mark (0.2 eV and 25%, with differences under 50% off and 85% right in sign). Trends between faces are barely tested. No measured case had a halogen, a precursor or a large ligand, or was on Mo or a compound."], "this_network": {"fragments": 84, "steps": {"with a saddle": 111, "with no saddle on their lowest proposed path": 2, "with an estimated top": 4, "dropped, since a fragment of theirs falls apart by itself": 1}, "layers": 14}, "how_steps_are_given": "Each functional's list is the reaction energy and the barrier (electronic, in eV), and log10 of the rate constant per second at 200, 300 and 400 °C. All are for the bare face, and count from reactants that lie apart, so crowding changes them. A rate is the constant times each reactant's coverage, and a landing's is for one site at its dose's pressure. The bonds and the prefactor are rev-vdW-DF2's, and the prefactor goes with the electronic barrier at 300 °C. The lists of fastest steps rank only scissions, chosen transfers and desorption, and not additions or most other reverse steps, which may be faster.", "cycle": {"simulation": "rev-vdW-DF2's at 400 °C", "outcome": "no growth of MoSi2, with solid C favoured", "route": "A closed route for one unit of film, which doesn't run at any useful rate. It's pieced together from the commonest steps in any of that simulation's cycles, with a preference for taking up a co-reactant and for ordinary by-products.", "net": {"reaction": "MoH2Cp2(g) + 4 SiCl4(g) + 4 H2(g) → MoSi2(s) + 2 cyclo[CH(SiCl3)CHCHCHCH](g) + 10 HCl(g)", "electronic energy, and free energy at 200, 300 and 400 °C with each gas at 1 bar, in eV": {"rev-vdW-DF2": [5.9, 3.42, 2.9, 2.39], "r²SCAN+rVV10": [6.44, 3.96, 3.44, 2.93], "optB88-vdW": [6.51, 4.03, 3.52, 3.0], "RPBE": [5.51, 3.03, 2.51, 2.0]}, "agreement": "The functionals agree on the sign at 300 °C, where they differ by up to 1.01 eV, or 33% of its mean size.", "by_other_methods": {"about": "Enthalpy at 298 K, partly from measurement. The gases and the solid's free atoms are in each method, in Gaussians, with rev-vdW-DF2's vibrations. The atoms condense by their elements' measured enthalpies of sublimation (CRC Handbook, 2000), and a compound forms from its elements in rev-vdW-DF2. It has no spin–orbit coupling, whose lowering of a heavy atom would put deposition further downhill. No rate or simulation uses it. Against the tabulated enthalpies of 12 reductions of gaseous halides and oxides by H₂, the mean absolute error was 0.46 eV (20% of the mean size) in ωB97M-V, 0.55 (23%) in ωB97M(2) and 0.35 (15%) in CCSD(T). So ωB97M-V missed our pass mark (0.5 eV and 15%). On the 26 reactions by which the slabs' methods were checked, the mean absolute error was 0.72 eV (21% of the mean size) in ωB97M-V, 0.85 (25%) in ωB97M(2) and 0.32 (9.4%) in CCSD(T). On the 3 that burn ligands, the mean absolute error was 1.68 eV (2.7% of the mean size) in ωB97M-V, 1.68 (2.7%) in ωB97M(2) and 0.32 (2.1%) in CCSD(T) (on the 1 that gave a value). No scored case had Rh or Ir.", "enthalpy_at_25_°C_eV": {"CCSD(T)": 5.28, "ωB97M-V": 5.4, "ωB97M(2)": 5.77}}}, "doses": [{"dose": "MoH2Cp2", "sum": "3/5 MoSi2(s) + MoH2Cp2(g) → 1/5 Mo3Si(s) + Mo(cyclo[CCHCHCHCH])* + cyclo[CH(Si)CHCHCHCH]* + 3/2 H2(g)", "steps": [{"step": "MoH2Cp2(g) → MoH2Cp2*", "rev-vdW-DF2": [-2.82, 0.0, 3.7, 3.7, 3.7], "r²SCAN+rVV10": [-2.84, 0.0, 3.7, 3.7, 3.7], "optB88-vdW": [-2.83, 0.0, 3.7, 3.7, 3.7], "RPBE": [-0.8, 0.0, 3.7, 3.7, 3.7]}, {"step": "MoH2Cp2* → MoH2(Cp)* + (Cp)*", "rev-vdW-DF2": [-0.28, 0.35, 9.3, 10.0, 10.4], "r²SCAN+rVV10": [-0.41, 0.33, 9.6, 10.2, 10.6], "optB88-vdW": [-0.13, 0.31, 9.7, 10.3, 10.7], "RPBE": [-0.17, 0.21, 10.8, 11.2, 11.4], "bonds_at_the_saddle": "Mo–C 2.99 Å", "log10_prefactor": 13.0}, {"step": "MoH2(Cp)* → MoH(Cp)* + H*", "rev-vdW-DF2": [-0.13, 0.37, 9.6, 10.2, 10.7], "r²SCAN+rVV10": [-0.1, 0.36, 9.6, 10.3, 10.7], "optB88-vdW": [-0.17, 0.38, 9.4, 10.1, 10.6], "RPBE": [-0.13, 0.36, 9.7, 10.3, 10.7], "bonds_at_the_saddle": "Mo–H 2.97 Å", "log10_prefactor": 13.4}, {"step": "MoH(Cp)* → Mo(Cp)* + H*", "rev-vdW-DF2": [0.81, 0.81, 5.9, 7.5, 8.6], "r²SCAN+rVV10": [0.91, 0.91, 4.9, 6.6, 7.9], "optB88-vdW": [0.74, 0.74, 6.6, 8.0, 8.9], "RPBE": [0.62, 0.62, 7.6, 8.8, 9.6], "bonds_at_the_saddle": "Mo–H 2.71 Å", "log10_prefactor": 14.6}, {"step": "Mo(Cp)* → Mo(cyclo[CCHCHCHCH])* + H*", "rev-vdW-DF2": [0.33, 0.77, 5.2, 6.4, 7.2], "r²SCAN+rVV10": [0.4, 0.84, 4.5, 5.8, 6.7], "optB88-vdW": [0.39, 0.9, 3.8, 5.2, 6.2], "RPBE": [0.61, 1.07, 2.1, 3.8, 5.0], "bonds_at_the_saddle": "C–H 1.69 Å", "log10_prefactor": 13.2}, {"step": "2 H* → H2*", "times": "3/2", "rev-vdW-DF2": [-0.14, 0.15, 11.0, 11.3, 11.5], "r²SCAN+rVV10": [-0.21, 0.1, 11.5, 11.7, 11.8], "optB88-vdW": [-0.1, 0.22, 10.3, 10.7, 11.0], "RPBE": [-0.2, 0.11, 11.4, 11.6, 11.8], "bonds_at_the_saddle": "H–H 1.38 Å", "log10_prefactor": 12.6}, {"step": "H2* → H2(g)", "times": "3/2", "rev-vdW-DF2": [0.61, 0.61, 8.6, 9.6, 10.3], "r²SCAN+rVV10": [0.69, 0.69, 7.7, 8.9, 9.7], "optB88-vdW": [0.55, 0.55, 9.3, 10.1, 10.7], "RPBE": [0.38, 0.38, 11.1, 11.6, 12.0], "log10_prefactor": 15.0}, {"step": "3/5 MoSi2(s) → 1/5 Mo3Si(s) + Si*", "reaction_energy_eV": {"rev-vdW-DF2": 0.26, "r²SCAN+rVV10": 0.3, "optB88-vdW": 0.15, "RPBE": 0.34}}, {"step": "(Cp)* + Si* → cyclo[CH(Si)CHCHCHCH]*", "rev-vdW-DF2": [0.37, 0.7, 6.9, 8.2, 9.2], "r²SCAN+rVV10": [0.37, 0.83, 5.5, 7.1, 8.2], "optB88-vdW": [0.29, 0.61, 7.9, 9.1, 9.9], "RPBE": [0.03, 0.46, 9.5, 10.4, 11.0], "bonds_at_the_saddle": "Si–C 2.51 Å", "log10_prefactor": 14.4}]}, {"dose": "SiCl4", "sum": "4/5 Mo3Si(s) + 4 SiCl4(g) + 2 cyclo[CH(Si)CHCHCHCH]* → 12/5 MoSi2(s) + 2 cyclo[CH(SiCl3)CHCHCHCH](g) + 10 Cl*", "steps": [{"step": "SiCl4(g) → SiCl4*", "times": "4", "rev-vdW-DF2": [-1.82, 0.0, 4.8, 4.8, 4.7], "r²SCAN+rVV10": [-1.62, 0.0, 4.8, 4.8, 4.7], "optB88-vdW": [-1.85, 0.0, 4.8, 4.8, 4.7], "RPBE": [-0.37, 0.0, 4.8, 4.8, 4.6]}, {"step": "SiCl4* → SiCl3* + Cl*", "times": "4", "rev-vdW-DF2": [-0.46, 0.29, 9.4, 9.9, 10.3], "r²SCAN+rVV10": [-0.47, 0.25, 9.8, 10.3, 10.6], "optB88-vdW": [-0.45, 0.28, 9.5, 10.0, 10.4], "RPBE": [-0.51, 0.25, 9.8, 10.3, 10.6], "bonds_at_the_saddle": "Si–Cl 4.05 Å", "log10_prefactor": 12.5}, {"step": "SiCl3* → SiCl2* + Cl*", "times": "4", "rev-vdW-DF2": [-0.19, 0.05, 12.5, 12.6, 12.7], "r²SCAN+rVV10": [-0.36, 0.0, 13.0, 13.0, 13.0], "optB88-vdW": [-0.2, 0.01, 12.9, 12.9, 13.0], "RPBE": [-0.32, 0.0, 13.0, 13.1, 13.1], "bonds_at_the_saddle": "Si–Cl 2.83 Å", "log10_prefactor": 13.0}, {"step": "SiCl2* → SiCl* + Cl*", "times": "4", "rev-vdW-DF2": [-0.3, 0.13, 11.4, 11.7, 11.8], "r²SCAN+rVV10": [-0.27, 0.17, 11.0, 11.3, 11.5], "optB88-vdW": [-0.32, 0.12, 11.5, 11.7, 11.9], "RPBE": [-0.35, 0.15, 11.2, 11.5, 11.7], "bonds_at_the_saddle": "Cl–Si 2.73 Å", "log10_prefactor": 12.8}, {"step": "SiCl* → Cl* + Si*", "times": "4", "rev-vdW-DF2": [-0.42, 0.04, 11.9, 12.0, 12.0], "r²SCAN+rVV10": [-0.35, 0.18, 10.4, 10.7, 11.0], "optB88-vdW": [-0.45, 0.02, 12.1, 12.1, 12.2], "RPBE": [-0.19, 0.29, 9.3, 9.8, 10.2], "bonds_at_the_saddle": "Si–Cl 2.66 Å", "log10_prefactor": 12.3}, {"step": "cyclo[CH(Si)CHCHCHCH]* + Cl* → cyclo[CH(SiCl)CHCHCHCH]*", "times": "2", "rev-vdW-DF2": [-0.22, 0.4, 8.0, 8.7, 9.2], "r²SCAN+rVV10": [-0.23, 0.52, 6.7, 7.7, 8.4], "optB88-vdW": [-0.1, 0.4, 8.0, 8.8, 9.3], "RPBE": [0.02, 0.52, 6.8, 7.7, 8.4], "bonds_at_the_saddle": "Cl–Si 2.20 Å", "log10_prefactor": 12.3}, {"step": "cyclo[CH(SiCl)CHCHCHCH]* + Cl* → cyclo[CH(SiCl2)CHCHCHCH]*", "times": "2", "rev-vdW-DF2": [0.02, 0.06, 11.5, 11.6, 11.7], "r²SCAN+rVV10": [0.03, 0.1, 11.0, 11.2, 11.3], "optB88-vdW": [0.01, 0.05, 11.6, 11.7, 11.7], "RPBE": [0.09, 0.16, 10.4, 10.8, 11.0], "bonds_at_the_saddle": "Cl–Si 2.93 Å", "log10_prefactor": 12.1}, {"step": "cyclo[CH(SiCl2)CHCHCHCH]* + Cl* → cyclo[CH(SiCl3)CHCHCHCH]*", "times": "2", "note": "Its top is the highest of several saddles.", "rev-vdW-DF2": [1.52, 1.92, -8.7, -5.1, -2.6], "r²SCAN+rVV10": [1.35, 2.0, -9.6, -5.8, -3.2], "optB88-vdW": [1.45, 1.94, -9.0, -5.3, -2.8], "RPBE": [0.85, 1.95, -9.1, -5.4, -2.8], "bonds_at_the_saddle": "Si–Cl 2.12 Å", "log10_prefactor": 11.7}, {"step": "cyclo[CH(SiCl3)CHCHCHCH]* → cyclo[CH(SiCl3)CHCHCHCH](g)", "times": "2", "rev-vdW-DF2": [1.82, 1.82, 0.5, 3.8, 6.1], "r²SCAN+rVV10": [1.93, 1.93, -0.7, 2.8, 5.3], "optB88-vdW": [1.77, 1.77, 1.1, 4.3, 6.5], "RPBE": [0.31, 0.31, 13.0, 13.1, 13.1], "log10_prefactor": 19.8}, {"step": "1/5 Mo3Si(s) + Si* → 3/5 MoSi2(s)", "times": "4", "reaction_energy_eV": {"rev-vdW-DF2": -0.26, "r²SCAN+rVV10": -0.3, "optB88-vdW": -0.15, "RPBE": -0.34}}]}, {"dose": "H2", "sum": "4/5 MoSi2(s) + Mo(cyclo[CCHCHCHCH])* + 11/2 H2(g) + 10 Cl* → 3/5 Mo3Si(s) + cyclo[CH(Si)CHCHCHCH]* + 10 HCl(g)", "steps": [{"step": "Mo(cyclo[CCHCHCHCH])* → Mo* + cyclo[CCHCHCHCH]*", "note": "Its top is the highest of several saddles.", "rev-vdW-DF2": [1.36, 1.9, -7.9, -4.4, -1.9], "r²SCAN+rVV10": [1.53, 2.16, -10.7, -6.7, -3.9], "optB88-vdW": [1.37, 1.92, -8.1, -4.5, -2.0], "RPBE": [1.66, 2.28, -11.9, -7.7, -4.7], "bonds_at_the_saddle": "Mo–C 2.91 Å", "log10_prefactor": 12.3}, {"step": "H2(g) → H2*", "times": "11/2", "rev-vdW-DF2": [-0.61, 0.0, 5.8, 5.7, 5.7], "r²SCAN+rVV10": [-0.69, 0.0, 5.8, 5.7, 5.7], "optB88-vdW": [-0.55, 0.0, 5.8, 5.7, 5.7], "RPBE": [-0.38, 0.0, 5.8, 5.7, 5.7]}, {"step": "H2* → 2 H*", "times": "11/2", "rev-vdW-DF2": [0.14, 0.29, 10.7, 11.1, 11.4], "r²SCAN+rVV10": [0.21, 0.31, 10.4, 10.9, 11.2], "optB88-vdW": [0.1, 0.32, 10.4, 10.8, 11.2], "RPBE": [0.2, 0.31, 10.5, 10.9, 11.2], "bonds_at_the_saddle": "H–H 1.38 Å", "log10_prefactor": 13.6}, {"step": "Cl* + H* → HCl*", "times": "10", "rev-vdW-DF2": [1.17, 1.21, 0.2, 2.5, 4.1], "r²SCAN+rVV10": [1.17, 1.2, 0.2, 2.5, 4.1], "optB88-vdW": [1.23, 1.27, -0.5, 1.9, 3.6], "RPBE": [1.1, 1.12, 1.0, 3.2, 4.7], "bonds_at_the_saddle": "Cl–H 1.34 Å", "log10_prefactor": 13.1}, {"step": "HCl* → HCl(g)", "times": "10", "rev-vdW-DF2": [0.51, 0.51, 9.6, 10.4, 10.9], "r²SCAN+rVV10": [0.55, 0.55, 9.1, 10.0, 10.6], "optB88-vdW": [0.51, 0.51, 9.5, 10.3, 10.9], "RPBE": [0.04, 0.04, 13.0, 13.1, 13.1], "log10_prefactor": 14.9}, {"step": "Mo* → Mo(s)", "reaction_energy_eV": {"rev-vdW-DF2": -1.89, "r²SCAN+rVV10": -2.04, "optB88-vdW": -1.8, "RPBE": -1.8}}, {"step": "3/5 MoSi2(s) → 1/5 Mo3Si(s) + Si*", "times": "4/3", "values": "as above"}, {"step": "3 Mo(s) + Si* → Mo3Si(s)", "times": "1/3", "reaction_energy_eV": {"rev-vdW-DF2": -0.9, "r²SCAN+rVV10": -1.05, "optB88-vdW": -0.75, "RPBE": -0.99}}, {"step": "MoCp2* → Mo(Cp)* + (Cp)*", "rev-vdW-DF2": [0.05, 0.67, 6.2, 7.5, 8.4], "r²SCAN+rVV10": [0.05, 0.72, 5.7, 7.1, 8.1], "optB88-vdW": [0.05, 0.62, 6.8, 8.0, 8.8], "RPBE": [0.07, 0.77, 5.1, 6.6, 7.6], "bonds_at_the_saddle": "Mo–C 3.08 Å", "log10_prefactor": 13.4}, {"step": "Mo(Cp)* + cyclo[CCHCHCHCH]* → Mo(cyclo[CCHCHCHCH])(Cp)*", "rev-vdW-DF2": [-0.27, 0.55, 7.7, 8.6, 9.2], "r²SCAN+rVV10": [-0.25, 0.55, 7.7, 8.6, 9.2], "optB88-vdW": [-0.21, 0.6, 7.2, 8.2, 8.9], "RPBE": [-0.11, 0.74, 5.7, 6.9, 7.8], "bonds_at_the_saddle": "Mo–C 2.90 Å", "log10_prefactor": 13.4}, {"step": "Mo(cyclo[CCHCHCHCH])(Cp)* + H* → MoCp2*", "rev-vdW-DF2": [0.26, 0.64, 6.2, 7.3, 8.1], "r²SCAN+rVV10": [0.21, 0.6, 6.6, 7.6, 8.4], "optB88-vdW": [0.2, 0.6, 6.6, 7.7, 8.4], "RPBE": [0.03, 0.47, 7.9, 8.8, 9.3], "bonds_at_the_saddle": "C–H 1.61 Å", "log10_prefactor": 12.9}, {"step": "(Cp)* + Si* → cyclo[CH(Si)CHCHCHCH]*", "values": "as above"}]}]}, "competing_reactions": {"fastest_steps_of_each_reactant_and_ligand": {"MoH2Cp2*": [{"step": "MoH2Cp2* → MoHCp2* + H*", "rev-vdW-DF2": [0.33, 0.34, 9.7, 10.3, 10.7], "r²SCAN+rVV10": [0.35, 0.37, 9.3, 10.0, 10.5], "optB88-vdW": [0.32, 0.34, 9.7, 10.3, 10.7], "RPBE": [0.31, 0.33, 9.7, 10.3, 10.7], "bonds_at_the_saddle": "Mo–H 2.90 Å", "log10_prefactor": 13.3}, {"step": "MoH2Cp2* → MoH2(cyclo[CCHCHCHCH])(Cp)* + H*", "rev-vdW-DF2": [-0.8, 0.43, 9.7, 10.2, 10.6], "r²SCAN+rVV10": [-0.79, 0.52, 8.7, 9.4, 9.9], "optB88-vdW": [-0.66, 0.53, 8.5, 9.3, 9.8], "RPBE": [-0.66, 0.61, 7.7, 8.6, 9.2], "bonds_at_the_saddle": "C–H 1.53 Å", "log10_prefactor": 14.0}, {"step": "MoH2Cp2* → MoH2(Cp)* + (Cp)*", "values": "as above"}, {"step": "MoH2Cp2* → MoH2Cp2(g)", "rev-vdW-DF2": [2.82, 2.82, -12.8, -7.5, -3.9], "r²SCAN+rVV10": [2.84, 2.84, -13.0, -7.7, -4.0], "optB88-vdW": [2.83, 2.83, -12.9, -7.6, -4.0], "RPBE": [0.8, 0.8, 8.8, 10.3, 11.3], "log10_prefactor": 17.3}], "SiCl4*": [{"step": "SiCl4* → SiCl3* + Cl*", "values": "as above"}, {"step": "SiCl4* → SiCl4(g)", "rev-vdW-DF2": [1.82, 1.82, -3.1, 0.2, 2.4], "r²SCAN+rVV10": [1.62, 1.62, -0.9, 1.9, 3.9], "optB88-vdW": [1.85, 1.85, -3.3, -0.1, 2.2], "RPBE": [0.37, 0.37, 12.5, 13.0, 13.1], "log10_prefactor": 16.2}], "H2*": [{"step": "H2* → 2 H*", "values": "as above"}, {"step": "H2* → H2(g)", "values": "as above"}], "(Cp)*": [{"step": "(Cp)* → cyclo[CCHCHCHCH]* + H*", "rev-vdW-DF2": [-0.03, 0.89, 6.3, 7.7, 8.7], "r²SCAN+rVV10": [-0.01, 0.97, 5.5, 7.0, 8.1], "optB88-vdW": [-0.03, 0.95, 5.7, 7.2, 8.3], "RPBE": [0.02, 0.93, 5.9, 7.4, 8.4], "bonds_at_the_saddle": "C–H 1.75 Å", "log10_prefactor": 15.6}]}, "the_precursor_alone": {"about": "One dose and purge of the precursor on the clean face at 400 °C, in rev-vdW-DF2's simulation.", "gases_given_off_less_taken_up_per_nm2": {"H2(g)": 5.6, "MoH2Cp2(g)": -2.3}, "left_on_each_nm2": {"Mo(cyclo[CCHCHCHCH])*": 2.1, "cyclo[CCCHCHCH]*": 1.9, "Si*": 0.91, "cyclo[CH(Si)CHCHCHCH]*": 0.29, "CCHCHC*": 0.22, "C2*": 0.074}, "one_of_its_routes": "MoH2Cp2(g) → Mo(cyclo[CCHCHCHCH])* + cyclo[CCCHCHCH]* + 5/2 H2(g)", "steps": [{"step": "MoH2Cp2(g) → MoH2Cp2*", "values": "as above"}, {"step": "MoH2Cp2* → MoH2(cyclo[CCHCHCHCH])(Cp)* + H*", "values": "as above"}, {"step": "MoH2(cyclo[CCHCHCHCH])(Cp)* → MoH2(Cp)* + cyclo[CCHCHCHCH]*", "rev-vdW-DF2": [0.48, 1.71, -4.2, -1.1, 1.1], "r²SCAN+rVV10": [0.37, 1.75, -4.6, -1.4, 0.8], "optB88-vdW": [0.51, 1.59, -3.0, -0.1, 2.0], "RPBE": [0.51, 1.54, -2.4, 0.4, 2.4], "bonds_at_the_saddle": "Mo–C 3.23 Å", "log10_prefactor": 13.9}, {"step": "MoH2(Cp)* → MoH(Cp)* + H*", "values": "as above"}, {"step": "MoH(Cp)* → Mo(Cp)* + H*", "values": "as above"}, {"step": "Mo(Cp)* → Mo(cyclo[CCHCHCHCH])* + H*", "values": "as above"}, {"step": "cyclo[CCHCHCHCH]* → cyclo[CCCHCHCH]* + H*", "rev-vdW-DF2": [-0.57, 0.56, 9.8, 10.5, 11.1], "r²SCAN+rVV10": [-0.64, 0.55, 9.9, 10.6, 11.2], "optB88-vdW": [-0.56, 0.55, 9.9, 10.7, 11.2], "RPBE": [-0.45, 0.48, 10.6, 11.2, 11.7], "bonds_at_the_saddle": "C–H 1.66 Å", "log10_prefactor": 15.5}, {"step": "2 H* → H2*", "times": "5/2", "values": "as above"}, {"step": "H2* → H2(g)", "times": "5/2", "values": "as above"}]}, "by_thermodynamics": {"about": "Each reactant's most favourable overall reaction by itself or with the film, whatever its rate, among the calculated solids and this network's gases, by rev-vdW-DF2's free energy at 300 °C.", "MoH2Cp2": {"reaction": "2 MoSi2(s) + MoH2Cp2(g) → 3 MoC(s) + 4 SiC(s) + 3 CH4(g)", "electronic energy, and free energy at 200, 300 and 400 °C with each gas at 1 bar, in eV": {"rev-vdW-DF2": [-5.44, -6.57, -6.76, -6.95], "r²SCAN+rVV10": [-5.77, -6.89, -7.08, -7.28], "optB88-vdW": [-6.06, -7.18, -7.37, -7.57], "RPBE": [-3.39, -4.51, -4.71, -4.9]}, "agreement": "The functionals agree on the sign at 300 °C, where they differ by up to 2.66 eV, or 41% of its mean size."}, "SiCl4": "none", "H2": "none"}, "decomposition_in_the_gas": {"method": "Single points in Gaussian bases in our DFT code, on PBE0-D3(BJ) structures, for the single steps that a search with the learned potential OrbMol-v2 found likeliest. Saddles have transition-state theory's rates, and bonds that break without one a ceiling, from rejoining at every collision. The rates are for 10 Pa of the vapour in 100 Pa of N2, and are forward ones alone, so less is lost where the products rejoin. Surfaces, chains and routes of several steps aren't counted, and can be far faster. Against 5 measured rates of silanes' and aluminium alkyls' eliminations at high pressure, the rates were off by a mean factor of 18.1 in ωB97M-V, 19.8 in PBE0-D3(BJ) and 86.0 in r²SCAN-D4. As free-energy barriers, in ωB97M-V, 8 differences between them of over 0.2 eV (0.68 on average) were 29% off, and 100% had the right sign. So ωB97M-V missed our pass mark (tenfold, with differences under 50% off and 85% right in sign). No transition metal's rate was checked, nor the slowing at low pressure. These rates aren't in the simulation.", "MoH2Cp2": {"fastest_at_400_°C": "MoH2Cp2 → MoCp2 + H2", "doubts": ["Some of these results are doubtful; see the notes after them."], "log10 of a ceiling on the calculated channels' forward rate per second at 200, 300 and 400 °C": {"ωB97M-V": [-1.3, 1.6, 3.7], "PBE0-D3(BJ)": [-1.9, 1.2, 3.3], "r²SCAN-D4": [-2.4, 0.8, 3.0], "ωB97M(2)": [-4.0, -0.6, 1.8]}, "notes_on_the_results": {"doubts": ["The fastest channel, MoH2Cp2 → MoCp2 + H2, needs a change of spin, so its real rate may be lower by many powers of ten.", "CCSD(T)'s barrier of MoH2Cp2 → MoCp2 + H2 isn't given, as its restricted orbitals can't hold opposed spins."]}}, "SiCl4": {"fastest_at_400_°C": "SiCl4 → SiCl3 + Cl", "log10 of a ceiling on the calculated channels' forward rate per second at 200, 300 and 400 °C": {"ωB97M-V": [-33.7, -25.2, -19.3], "PBE0-D3(BJ)": [-31.8, -23.6, -18.0], "r²SCAN-D4": [-31.6, -23.5, -17.9], "ωB97M(2)": [-33.3, -24.9, -19.1], "CCSD(T)": [-32.7, -24.4, -18.6]}}, "H2": {"fastest_at_400_°C": "H2 → 2 H", "log10 of a ceiling on the calculated channels' forward rate per second at 200, 300 and 400 °C": {"ωB97M-V": [-39.8, -31.6, -25.8], "PBE0-D3(BJ)": [-38.0, -30.1, -24.5], "r²SCAN-D4": [-39.4, -31.3, -25.6], "ωB97M(2)": [-39.8, -31.6, -25.8], "CCSD(T)": [-40.2, -31.9, -26.1]}}}}, "simulated_growth": {"about": "Simulated every 25 °C. Growth is the metal's atoms a nm² in the last cycle, and counts from 0.15. It's unlimited, as in chemical vapour deposition, if it's over 30 or if a dose of the precursor by itself still deposits over a quarter as much after 200 to 1,900 s of it, on the shared steps, which lack any traps or routes that this cycle's add. That deposit may then still be changing, by tenfold or more. What one reactant deposits otherwise is named at about that share, and etching is a net loss of the metal. Such rates assume an endless supply of gas. Self-limited growth needn't be saturated, since the cycle may clear the residues that stop a reactant by itself. A window is where growth is self-limited, the metal's share of the deposit is within 9 at.% of the film's, the precursor doesn't go on depositing with its residues, and no foreign solid is named. One is named only if it's favoured at the end of every dose (in unlimited growth, of the precursor's), among the elements and the incomplete set of compounds, nearly all binary, that were calculated. The face also has to hold over one atom a nm² of each of its foreign elements, even if only in whole ligands, so a solid may be favoured within a window too. Of several, the one that gains most for each of its atoms is named, though another may be more stable. All four functionals put every checked deposition from a halide, a carbonyl or RuO4 too far uphill, by about half of its enthalpy's mean size, so a lack of growth, or etching, may be false even where they agree.", "doubt": "As the precursor lands, a ligand already lets go of much of its hold on the metal, so its binding includes that, and its first barriers aren't those of the whole molecule. Whether a search finds such a form is partly chance, and can make similar precursors' binding differ by over 2 eV. The precursor's carbon has no sink in the model's main runs, so any that stays shuts the face, and limits the growth by assumption. A lack of deposition by the precursor alone, or a window's upper end, is therefore no sign that it's stable. In the other limit, if its carbon can also become graphite with no barrier, which may be too easy, the precursor alone first goes on depositing at 575 °C in rev-vdW-DF2. Only bare C atoms and chains become graphite, so any other fragments can jam the face, and delay that by over 100 K. Up to 400 °C the film is etched as MoCl4 in only some functionals (400 °C in RPBE), so that may be their error.", "rev-vdW-DF2": {"outcomes": {"50 to 75 °C": "no growth of MoSi2", "100 to 475 °C": "no growth of MoSi2, with solid C favoured", "500 to 525 °C": "etching, with solid C favoured", "550 to 650 °C": "etching, with solid C favoured; a dose converts or removes nearly all of the main solid within reach, so the amounts may depend on that assumed depth"}, "°C": [100, 150, 200, 250, 300, 350, 400], "Mo in a cycle": [0, 0, 0, 0, 0, 0.0063, 0], "Si in a cycle": [-0.013, -0.068, 0, 0, 0, 0.011, 0], "Mo from the precursor alone, with no sink for its carbon": [0, 0, 0, 0, 0, 0.011, 0.015], "Mo from the precursor alone, if its residues can form solids, and its carbon graphite, with no barrier": [0, 0, 0, 0, 0, 0.012, 0.016], "still_changing_in_the_last_cycle": "350 °C", "where_the_film_loses_almost_only_Si,_which_can't_last": "100 to 150 °C", "C left in broken ligands by its first dose": [10, 12, 13, 13, 17, 23, 23], "at_400_°C_where_the_cycles_give_no_growth": {"left_on_each_nm2": {"CCHCHC*": 4.7}, "most_limiting_step": "None was found within a few cycles, but making CHCHCHC* → CHCHC* + CH* ten times faster both ways helps later. Over the last 20 of 200 more cycles the mean growth is 2.7e-05 with that haste, and 2.7e-06 without. No other step was followed so long."}}, "r²SCAN+rVV10": {"outcomes": {"50 to 75 °C": "no growth of MoSi2", "100 to 575 °C": "no growth of MoSi2, with solid C favoured", "600 to 625 °C": "etching, with solid C favoured", "650 °C": "etching, with solid C favoured; a dose converts or removes nearly all of the main solid within reach, so the amounts may depend on that assumed depth"}, "°C": [100, 150, 200, 250, 300, 350, 400], "Mo in a cycle": [0, 0, 0, 0, 0, 0, 0.0063], "Si in a cycle": [0, -0.021, 0, 0, 0, 0, 0.013], "Mo from the precursor alone, with no sink for its carbon": [0, 0, 0, 0, 0, 0, 0], "Mo from the precursor alone, if its residues can form solids, and its carbon graphite, with no barrier": [0, 0, 0, 0, 0, 0, 0], "still_changing_in_the_last_cycle": "425 to 450 °C", "where_the_film_loses_almost_only_Si,_which_can't_last": "125 to 175 °C", "C left in broken ligands by its first dose": [17, 17, 18, 25, 26, 27, 25], "at_400_°C_where_the_cycles_give_no_growth": {"left_on_each_nm2": {"CCHCHC*": 2.7, "Si*": 2.5, "Mo(cyclo[CCHCHCHCH])*": 1.8}, "most_limiting_step": "None was confirmed. Making Mo(cyclo[CCHCHCHCH])* → Mo* + cyclo[CCHCHCHCH]* ten times faster both ways raises the growth a few cycles later from 0.0062 to 0.049, the most of 18 tried that pile up no residue, but that gain fades. Over the last 20 of 200 more cycles the mean growth is 0.00011 with that haste, and 0.0033 without. No other step was followed so long."}}, "optB88-vdW": {"outcomes": {"50 °C": "no growth of MoSi2", "75 to 450 °C": "no growth of MoSi2, with solid C favoured", "475 to 500 °C": "etching, with solid C favoured", "525 to 650 °C": "etching, with solid C favoured; a dose converts or removes nearly all of the main solid within reach, so the amounts may depend on that assumed depth"}, "°C": [100, 150, 200, 250, 300, 350, 400], "Mo in a cycle": [0, 0, 0, 0, 0, 0.0076, 0], "Si in a cycle": [-0.1, -0.032, 0, 0, 0, 0, 0], "Mo from the precursor alone, with no sink for its carbon": [0, 0, 0, 0, 0, 0.0093, 0.019], "Mo from the precursor alone, if its residues can form solids, and its carbon graphite, with no barrier": [0, 0, 0, 0, 0, 0.0096, 0.021], "still_changing_in_the_last_cycle": "100, 150 and 350 °C", "where_the_film_loses_almost_only_Si,_which_can't_last": "75 and 125 °C", "C left in broken ligands by its first dose": [18, 22, 22, 22, 23, 23, 23], "at_400_°C_where_the_cycles_give_no_growth": {"left_on_each_nm2": {"CCHCHC*": 4.7, "Cl*": 0.24}, "most_limiting_step": "None was found within a few cycles, but making C* + H* → CH* ten times faster both ways helps later. Over the last 20 of 200 more cycles the mean growth is 1e-05 with that haste, and 2.9e-06 without. No other step was followed so long."}}, "RPBE": {"outcomes": {"50 to 375 °C": "no growth of MoSi2, with solid C favoured", "400 °C": "etching, with solid C favoured", "425 to 575 °C": "etching, with solid C favoured; a dose converts or removes nearly all of the main solid within reach, so the amounts may depend on that assumed depth", "600 to 650 °C": "etching; a dose converts or removes nearly all of the main solid within reach, so the amounts may depend on that assumed depth"}, "°C": [100, 150, 200, 250, 300, 350, 400], "Mo in a cycle": [0, 0, 0, 0, 0, 0, -0.61], "Si in a cycle": [-0.1, -0.093, 0, 0, 0, 0, -1.2], "Mo from the precursor alone, with no sink for its carbon": [0, 0, 0, 0, 0, 0, 0], "Mo from the precursor alone, if its residues can form solids, and its carbon graphite, with no barrier": [0, 0, 0, 0, 0, 0, 0], "where_the_film_loses_almost_only_Si,_which_can't_last": "50 to 175 °C", "C left in broken ligands by its first dose": [11, 12, 12, 12, 12, 11, 10], "at_375_°C_where_the_cycles_give_no_growth": {"left_on_each_nm2": {"Mo(cyclo[CCHCHCHCH])*": 1.7, "CHCHC*": 1.0, "CCHCHC*": 0.69}}}, "rev-vdW-DF2, if every adsorbate crowds every other": {"50 °C": "no growth of MoSi2", "75 to 525 °C": "no growth of MoSi2, with solid C favoured", "550 to 600 °C": "self-limited growth, off the film's composition, with solid C favoured", "625 to 650 °C": "self-limited growth, off the film's composition, with solid MoC favoured"}, "rev-vdW-DF2, if a metal atom can join or leave the film with one halogen, as at a kink": {"50 to 75 °C": "no growth of MoSi2", "100 to 450 °C": "no growth of MoSi2, with solid C favoured", "475 to 500 °C": "etching, with solid C favoured", "525 to 650 °C": "etching, with solid C favoured; a dose converts or removes nearly all of the main solid within reach, so the amounts may depend on that assumed depth"}}, "one_simulated_cycle": {"about": "Cycle 100 of rev-vdW-DF2's simulation at 400 °C, on each nm². Only the largest amounts are given.", "doses": [{"dose": "MoH2Cp2", "gases_given_off_less_taken_up": {}, "left_after_its_purge": {"CCHCHC*": 4.7}, "change_in_solids": {}}, {"dose": "SiCl4", "gases_given_off_less_taken_up": {"SiCl4(g)": -2.3, "SiCl2(g)": 2.3}, "left_after_its_purge": {"CCHCHC*": 4.7, "Cl*": 4.3, "MoCl4*": 0.073}, "change_in_solids": {"Mo3Si(s)": -0.071, "Mo5Si3(s)": 0.028}}, {"dose": "H2", "gases_given_off_less_taken_up": {"HCl(g)": 4.5, "H2(g)": -2.3}, "left_after_its_purge": {"CCHCHC*": 4.7}, "change_in_solids": {"Mo3Si(s)": 0.071, "Mo5Si3(s)": -0.028}}]}, "simulated_window_up_to_400_°C": {"rev-vdW-DF2": "none", "r²SCAN+rVV10": "none", "optB88-vdW": "none", "RPBE": "none", "agreement": "No functional has one.", "rev-vdW-DF2, if every adsorbate crowds every other": "none", "rev-vdW-DF2, if a metal atom can join or leave the film with one halogen, as at a kink": "none"}}